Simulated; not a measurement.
{"formula": "HoVO4", "space_group": "I4_1/amd", "property": "relaxed structure and ground state", "method": {"name": "rev-vdW-DF2", "program": "VASP 6.6.1", "in_general": "The crystal is relaxed with density functional theory in VASP, a plane-wave PAW code, using rev-vdW-DF2, a nonlocal van der Waals functional, with spin. DFT starts from a learned potential's guess (PET-MAD or PET-OMat) where that lies near the starting structure, and from the starting structure too where the guess goes far. A few collinear magnetic orders are tried wherever a moment survives, and the relaxation keeps the starting symmetry unless such an order lowers it. All this is at 0 K, for perfectly ordered crystals, without zero-point energy, spin–orbit coupling or a Hubbard U. VASP gives the energies, forces and stresses, and our own optimiser moves the atoms and the cell, with the stress corrected for the finite cutoff.", "caveats": ["Holding 4f in the core can leave false steps in formation energy against La and Lu, which keep it in the valence. We haven't measured them in rev-vdW-DF2. A frozen 4f shell overstates the lanthanides' contraction. In our r²SCAN tests against measured cells, insulators' volumes were typically 2% too large with Pr or Nd and 1 to 2% too small with Dy to Tm, against 0.5% too large with Y, La or Lu.", "Our PAW files hold the 4f electrons of Ho in the core, as those of a trivalent ion, so its 4f moments and levels are left out unless a method treats that shell by name."]}, "notes": ["Ho is calculated as trivalent, with its 4f electrons held in the core, so their moment and levels are left out.", "Holding 4f in the core can leave false steps in formation energy against La and Lu, which keep it in the valence. We haven't measured them in rev-vdW-DF2. A frozen 4f shell overstates the lanthanides' contraction. In our r²SCAN tests against measured cells, insulators' volumes were typically 2% too large with Pr or Nd and 1 to 2% too small with Dy to Tm, against 0.5% too large with Y, La or Lu."], "values": {"volume_Å3_per_atom": 13.21, "density_g_per_cm3": 5.86, "formation_energy_eV_per_atom": -3.206, "band_gap_eV": 2.88, "least_direct_gap_eV": 2.88, "magnetic_order_without_4f_moments": "none"}, "structure": {"origin_choice": 2, "cell": {"a": 7.113, "c": 6.267}, "sites": [["Ho", "4a", 0, 0.75, 0.125], ["V", "4b", 0, 0.25, 0.375], ["O", "16h", 0, 0.0647, 0.1999]], "relaxed_in": "rev-vdW-DF2", "starting_structure": "a measured one from the Crystallography Open Database", "before_relaxation": {"space_group": "I4_1/amd", "origin_choice": 2, "cell": {"a": 7.121, "c": 6.293}, "sites": [["Ho", "4a", 0, 0.75, 0.125], ["V", "4b", 0, 0.25, 0.375], ["O", "16h", 0, 0.064, 0.203]]}}, "measured": ["Measured at an unlisted temperature: a = 7.121 Å and c = 6.293 Å (Fuess and Kallel, Journal of Solid State Chemistry 5, 11, 1972; COD 1526061). The relaxed volume is 0.6% smaller. In the measured cell, the relaxed fractional coordinates put every atom within 0.02 Å of its measured place."], "notes_on_the_results": {"notes": ["Relaxed HoVO₄: space group I4_1/amd, 12 atoms in the primitive cell, 13.21 Å³ per atom, 5.86 g/cm³", "Neighbours: Ho has 8 O (4 at 2.29 and 4 at 2.43 Å) [distorted HoO₈ triangular dodecahedron]. V has 4 O at 1.71 Å [VO₄ tetrahedron, angles 100 to 114°]. O has 1 V at 1.71 Å and 2 Ho at 2.29 and 2.43 Å. The shortest Ho–V distance is 3.13 Å, Ho–Ho 3.89 Å and V–V 3.89 Å.", "Formation energy: −3.206 eV per atom, from hcp Ho (space group P6_3/mmc), bcc V (space group Im-3m) and O₂ molecules.", "Magnetism: no moments survive from a start with parallel spins. Ho's 4f moment is left out, since its 4f electrons are held in the core.", "Band gap (rev-vdW-DF2): 2.88 eV, direct, at Γ."]}, "run_times": {"this_calculation": ["VASP, rev-vdW-DF2 single point, 2 runs (12 atoms): 43 s (3×3×3 k-mesh, spin-polarised, light settings) and 76 s (5×5×5 k-mesh) on 16 vCPUs (AMD EPYC).", "The learned potential PET-OMat, finite-difference Hessian to precondition DFT's relaxation (12 atoms): 13 s on 4 vCPUs (AMD EPYC).", "VASP, rev-vdW-DF2 relaxation (12 atoms, 3×3×3 k-mesh, 3 steps): 83 s on 16 vCPUs (AMD EPYC).", "VASP, rev-vdW-DF2 single point with band energies (12 atoms, 4×4×4 k-mesh, bands at 79 k-points): 2.4 min on 16 vCPUs (AMD EPYC).", "Together these used 93 vCPU-minutes."]}}